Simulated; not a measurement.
{"formula": "ZnZr2F11", "space_group": "C2/c", "property": "refractive index and optical absorption", "method": {"name": "r²SCAN by independent particles, moved to HSE06's gap, without excitons, local fields, phonons or spin–orbit coupling", "program": "dft", "known_error": "We have no test on magnets, and in our tests on 54 other crystals with direct gaps over 1.2 eV, it missed the refractive index measured below the gap by 3% on average."}, "notes": ["The onsets share the error of HSE06's gap. We have no test on such magnets, and in our tests on 44 magnetic insulators of 3d metals HSE06 missed the measured gap by 0.7 eV on average.", "Coordinates of k are in the reciprocal axes of the conventional cell.", "The remaining notes are on the crystal's structure and ground state.", "Where the moments lie on non-metals, the gap in r²SCAN can be far narrower than a hybrid functional's.", "r²SCAN can choose the wrong magnetic order, or give one to a crystal that really has none."], "caution": "Some of these results are doubtful; see the notes after them.", "structure": {"cell": {"a": 12.996, "b": 8.097, "c": 9.438, "beta": 130.07}, "sites": [["Zn", "4e", 0, 0.1254, 0.25], ["Zr", "8f", 0.2421, 0.3551, 0.2123], ["F", "4c", 0.25, 0.25, 0], ["F", "8f", 0.0812, 0.0596, 0.7024], ["F", "8f", 0.0801, 0.2868, 0.1834], ["F", "8f", 0.1041, 0.4208, 0.9441], ["F", "8f", 0.1694, 0.1215, 0.5165], ["F", "8f", 0.2063, 0.3907, 0.7223]], "relaxed_in": "r²SCAN", "starting_structure": "a calculated one from the Alexandria database"}, "values": {"refractive_index_at_long_wavelengths": 1.71, "electronic_permittivity": 2.94, "refractive_index_at_589_nm": 1.97, "refractive_index_at_589_nm_by_polarisation": {"nearly perpendicular to the ab plane": 1.57, "along b": 2.03, "at 8° from a": 2.25}, "birefringence_at_long_wavelengths": 0.305, "birefringence_at_589_nm": 0.676, "abbe_number": null, "onset_of_direct_absorption_at_1_per_μm_eV": 2.25, "onset_above_band_gap_eV": 0.02, "onset_of_direct_absorption_at_10_per_μm_eV": 2.8, "direct_absorption_at_589_nm_per_μm": 0, "efficiency_of_an_ideal_solar_cell_0.5_μm_thick_by_direct_absorption_percent": 15.8}, "ground_state": {"method": "r²SCAN", "program": "dft", "energy_above_hull_meV_per_atom": 80, "magnetic_order": "ferromagnetic", "kind_of_order_is_decided_in_this_method": false}, "notes_on_the_results": {"notes": ["Every transition is moved up by 1.36 eV, which makes the least direct gap 2.25 eV, as in HSE06. That is also its band gap, to within 0.02 eV.", "The transition across r²SCAN's least direct gap, at the zone-boundary point k = (0.5, 0.5, 0), is forbidden or nearly so: its Kane energy 2|p|²/m is under 0.01 eV. No transition at that point up to 3.0 eV higher has a mean Kane energy of 1 eV.", "Some polarisation reaches 1 per μm at 2.25 eV, and each has done so by 4.76 eV. But they don't all reach it at once until 7.80 eV.", "Up to 9 eV, the mean ε₂, smoothed by 0.1 eV, has a peak of 8.4 at 2.9 eV.", "The mean index rises by 0.2537 from 656 to 486 nm, for an Abbe number of 3.8, which doesn't count, since the crystal absorbs at or near those wavelengths.", "Sunlight (AM1.5G) offers 10.0 mA/cm² above the band gap of 2.24 eV, of which a film 500 nm thick on a mirror, with no reflection at its front, absorbs 8.8. With only the radiative loss of a perfect absorber with that gap, a film's efficiency would be 15.8%. That is as uncertain as the absorption near the edge.", "The shift exceeds the gap that it corrects, so the strength of the absorption near the edge is uncertain. Where that absorption is strong, the index is uncertain too, even at long wavelengths. In a magnet one shift for all transitions is crude, and those within an ion's own shell, which colour many such crystals, are missing.", "The remaining notes are on the crystal's structure and ground state.", "The magnetic order is undecided, since the lowest states are too close to rank with confidence."]}, "run_times": {"this_property": ["HSE06 single point with band energies (28 atoms, 3×3×3 k-mesh, bands at 7 k-points, spin-polarised): 1.7 min on 16 vCPUs (AMD EPYC).", "r²SCAN single point with independent-particle optics (28 atoms, 100 k-points, 217 bands, k·p interpolation between the k-points, spin-polarised): 81 s on 16 vCPUs (AMD EPYC).", "r²SCAN single point with independent-particle optics (28 atoms, 100 k-points, 1 k-point for the optics, 56 empty bands, spin-polarised): 63 s on 16 vCPUs (AMD EPYC).", "Together these used 66 vCPU-minutes."]}}